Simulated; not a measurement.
{"formula": "BaMoO3", "space_group": "C222_1", "property": "surface energy and band edges", "of": {"face": "(0 0 1)", "termination": "half a plane of BaO3, with Mo at 1.29 Å, BaO3 at 2.39 Å, Mo at 3.49 Å, BaO3 at 4.81 Å and Mo at 6.13 Å beneath it as cut"}, "method": {"name": "r²SCAN+U (U = 2.7 eV on Mo) on a slab", "program": "dft"}, "notes": ["The cut leaves half of one plane on each side, and a face that ends in a whole plane can have very different values.", "The cut breaks 26.9 Ba–O (2.89 to 3.08 Å) and 10.1 Mo–O (2.04 to 2.10 Å) bonds per nm², for the two new faces together.", "In the slab, the orbitals that have a U started from the crystal's own filling. The free atoms were slightly shaken. The outer ions' other fillings weren't searched, and one may lie lower.", "The slab is bare and stoichiometric. A learned potential (PET-OMat) chose its cut and starting positions, from which r²SCAN+U relaxed it, with its middle held.", "The remaining notes are on the crystal's structure and ground state.", "The gap in r²SCAN+U may be too narrow, but a U on Mo or W can also open a gap in a crystal that is really a metal.", "r²SCAN+U can choose the wrong magnetic order, or give one to a crystal that really has none.", "With a U, an order of the d orbitals can distort a crystal far more than it really does."], "caution": "Some of these results are doubtful; see the notes after them.", "structure": {"cell": {"a": 5.899, "b": 10.099, "c": 9.685}, "sites": [["Ba", "4a", 0.0025, 0, 0], ["Ba", "4b", 0, 0.6729, 0.25], ["Mo", "8c", 0.0001, 0.3361, 0.3862], ["O", "4a", 0.5036, 0, 0], ["O", "4b", 0, 0.182, 0.25], ["O", "8c", 0.2337, 0.4132, 0.2568], ["O", "8c", 0.247, 0.2509, 0.0056]], "relaxed_in": "r²SCAN+U (U = 2.7 eV on Mo)", "starting_structure": "a calculated one from the Open Quantum Materials Database", "slab": {"atoms": 80, "thickness_A": 19.4, "surface_cell": {"a": 5.9, "b": 10.1, "gamma": 90.0}}}, "values": {"surface_energy_J_per_m2": null, "ionisation_energy_eV": null, "electron_affinity_eV": null}, "ground_state": {"method": "r²SCAN+U", "program": "dft", "energy_above_hull_meV_per_atom": 73, "magnetic_order": "antiferromagnetic"}, "notes_on_the_results": {"notes": ["The slab, or the cell that it's set against, may not have kept the crystal's state of spins and orbitals. So its figures are unreliable, and none is given as a value.", "The remaining notes are on the crystal's structure and ground state.", "The crystal's relaxation began in space group P6_3/mmc with 20 atoms in the primitive cell, and didn't keep that symmetry.", "The crystal lies 73 meV per atom above another structure of this formula, one built by analogy with a form of SrMoO₃, in space group P4/mmm.", "Another structure of this formula, one from the Materials Project in space group P4/mmm, lies 54 meV per atom below the crystal.", "A U works against bonds between atoms of Mo or W, and favours moments in their place: in our tests with r²SCAN, it removed the pairs of MoO₂'s measured structure, and took the real La₂Mo₂O₇ from 9 to 67 meV per atom above the hull. This crystal has such bonds, so its energy above the hull is probably too high. Here such atoms have moments and lie near enough to bond, so those moments, the structure and any gap may be false."], "on_the_method": {"known_error": "None applies, since it gives no value."}}, "run_times": {"this_property": ["The learned potential PET-OMat, first guess at the structure, which DFT may not use (40 atoms): 11 s on 4 vCPUs (Intel Xeon).", "The learned potential PET-OMat, screening and relaxations of candidate slabs, 5 runs: from 7 s (at most 96 atoms) to 6.2 min (at most 200 atoms, 8 faces) on 16 vCPUs, summing to 15 min.", "r²SCAN+U relaxation in a fixed cell, 8 runs (spin-polarised): from 2.3 min (40 atoms, 30 k-points, 7 steps) to 25 min (120 atoms, 6 k-points, cell with vacuum, 10 steps) on 16 vCPUs (Intel Xeon), summing to 78 min.", "r²SCAN+U single point, 11 runs (spin-polarised): from 28 s (40 atoms, 30 k-points) to 11 min (120 atoms, 8 k-points, cell with vacuum) on 16 vCPUs, summing to 32 min.", "r²SCAN+U single point with band energies, 2 runs (spin-polarised): 22 s (40 atoms, 18 k-points, bands at 1 k-point) and 16 min (120 atoms, 15 k-points, bands at 22 k-points, cell with vacuum) on 16 vCPUs (Intel Xeon).", "HSE06 single point with band energies, 2 runs (40 atoms, 18 k-points, bands at 3 k-points, spin-polarised): 99 s to 1.8 min each on 32 vCPUs (Intel Xeon).", "PBEsol+U single point, 2 runs (40 atoms, 6 k-points, spin-polarised): 23 to 25 s each on 4 vCPUs (AMD EPYC).", "PBEsol+U search for the lowest filling of the orbitals (40 atoms, 6 k-points, spin-polarised, light settings): 8.5 min on 4 vCPUs (AMD EPYC).", "HSE06 single point, with its SCF unconverged, 2 runs (80 atoms, 6 k-points, spin-polarised, cell with vacuum): 19 to 30 min each on 32 vCPUs (Intel Xeon).", "Together these used 66 vCPU-hours.", "These runs were for 4 cuts of its faces together."]}}